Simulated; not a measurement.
{"formula": "BaAg2SnSe2S2", "space_group": "C2", "property": "large polarons", "method": {"name": "r²SCAN+rVV10, by Fröhlich's model and Feynman's solution of it, from the band masses, the Born charges and the vibrations at Γ, with the response to a field in r²SCAN", "program": "dft", "known_error": "In our tests on six simple semiconductors and halides, the electrons' coupling lay within 20% of the value that follows from measurements in five (listed by Devreese, arXiv:cond-mat/0004497) and was half of it in CuCl (whose measured phonon we took from memory), and holes, edges of d or f bands and compounds of Pb, Bi or Po weren't tested."}, "notes": ["Spin–orbit coupling is left out. Where an edge is made of the levels of Sn or Se, other than s levels, it can change that carrier's mass severalfold, and the other values change with the mass.", "Masses are in electron masses, at the polar phonons' energy from each band edge, and α is the Fröhlich coupling. The model leaves out short-range forces, which can trap a carrier whatever its α.", "Here k is in the reciprocal vectors of the cell that is given.", "The remaining notes are on the crystal's structure and ground state.", "r²SCAN+rVV10 puts Cu's and Ag's filled d levels too high, so such a compound's gap is typically 0.6 to 1.1 eV too narrow, and can close."], "caution": "Some of these results are doubtful; see the notes after them.", "structure": {"cell": {"a": 9.968, "b": 8.215, "c": 7.001, "beta": 132.87}, "sites": [["Ag", "2a", 0, 0, 0], ["Ag", "2a", 0, 0.3648, 0], ["Ba", "2b", 0, 0.6959, 0.5], ["Sn", "2b", 0, 0.2025, 0.5], ["Se", "4c", 0.2031, 0.0254, 0.9035], ["S", "4c", 0.1897, 0.369, 0.4825]], "relaxed_in": "r²SCAN+rVV10", "starting_structure": "a calculated one from the Open Quantum Materials Database"}, "values": {"electron_frohlich_coupling": null, "electron_polaron_binding_meV": null, "electron_polaron_mass_m_e": null, "hole_frohlich_coupling": null, "hole_polaron_binding_meV": null, "hole_polaron_mass_m_e": null, "mean_longitudinal_polar_phonon_meV": null}, "ground_state": {"method": "r²SCAN+rVV10", "program": "dft", "energy_above_hull_meV_per_atom": 6, "magnetic_order": "none"}, "notes_on_the_results": {"notes": ["A polar vibration is so soft that the coupling depends on small errors in the forces. The lowest polar one lies at 32 cm⁻¹, and its kinetic energy is 79% Ag. Adding (2.5 meV)² to the square of each vibration's energy changes the coupling by more than our limit of 8%.", "ε∞ is 6.64 and ε₀ is 12.9, and 1/ε∞ − 1/ε₀, as a mean over directions, is 0.0724. The longitudinal polar modes that screen most lie between 6 and 43 meV. One mean stands for them only roughly. Of all this, only ε∞ counts as a value.", "Electrons, at Γ: the conductivity mass is 0.27, and α uses ⟨√m⟩² = 0.28. Summed over the polar modes, α is 1.13, and with a mean phonon of 18 meV the length √(ħ/2mω) is 27.6 Å. The polaron is bound by 20.4 meV, and its mass is 0.34. None of these numbers for the electrons counts as a value, since they rest on that soft vibration.", "Holes, at the zone-boundary point k = (0, 1, 0): the conductivity mass is 0.41, and α uses ⟨√m⟩² = 0.43. Summed over the polar modes, α is 1.38, and with a mean phonon of 18 meV the length √(ħ/2mω) is 22.2 Å. The polaron is bound by 25.2 meV, and its mass is 0.54. None of these numbers for the holes counts as a value, since they rest on that soft vibration.", "With so narrow a calculated gap, ε∞ and a light band's mass can be far off, and the polarons' values with them."]}, "run_times": {"this_property": ["r²SCAN+rVV10 finite-difference Γ-point phonons with their ground state (8 atoms, 5×5×5 k-mesh): 3.4 min on 16 vCPUs (Intel Xeon).", "r²SCAN DFPT permittivity and Born charges with their ground state (8 atoms, 5×5×5 k-mesh, further k-points of its own for the field's response): 64 s on 16 vCPUs (Intel Xeon).", "r²SCAN+rVV10 single point with band energies, 2 runs (8 atoms, 5×5×5 k-mesh, bands at 105 k-points): 14 to 20 s each on 16 vCPUs (Intel Xeon).", "Together these used 80 vCPU-minutes."]}}